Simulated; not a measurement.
{"formula": "V4SiSb2", "space_group": "I4/mcm", "property": "electric field gradients and quadrupole couplings", "method": {"name": "r²SCAN", "program": "dft", "known_error": "In our tests on 74 crystals, none a known magnet or with a U, 83 quadrupole couplings lay typically 10% from the measured ones, but small ones can be far off, and in four salts with nearly degenerate d orbitals Fe's Mössbauer splittings were mostly 1.6 to 3 times too large."}, "notes": ["The gradients are for atoms at rest. Vzz is the tensor's principal value of largest size. A coupling is the size of eQVzz/h, for the isotope's tabulated quadrupole moment Q (Stone, IAEA, INDC(NDS)-0833, 2021).", "Spin–orbit coupling is left out, which can move the gradients at and beside Sb. In our tests it moved some heavy elements' by next to nothing, and Bi's in Bi₂Se₃ by over half.", "The gradients are those of the magnetic state, whose order, uneven filling of the orbitals or slight distortion can give a site a gradient or an asymmetry that the structure's symmetry forbids. Where it makes a site's atoms differ, the largest is given. An NQR line leaves out the hyperfine field of that order, which would split it.", "The remaining notes are on the crystal's structure and ground state.", "r²SCAN can give a metal moments that are too large, or that the real one lacks, and can choose the wrong order."], "caution": "Some of these results are doubtful; see the notes after them.", "values": {"sites": {"V": {"Vzz_1e21_V_per_m2": 2.03, "asymmetry": 0.56, "isotope": "51V", "quadrupole_coupling_size_MHz": 2.55, "highest_NQR_line_MHz": 0.528}, "Si": {"Vzz_1e21_V_per_m2": 2.44, "asymmetry": 0.0}, "Sb": {"Vzz_1e21_V_per_m2": -8.49, "asymmetry": 0.33, "Vzz_axis": "at right angles to c", "isotope": "121Sb", "quadrupole_coupling_size_MHz": 111, "highest_NQR_line_MHz": 32.8}}}, "structure": {"cell": {"a": 10.023, "c": 4.717}, "sites": [["V", "16k", 0.0801, 0.2062, 0], ["Si", "4a", 0, 0, 0.25], ["Sb", "8h", 0.1483, 0.6483, 0]], "relaxed_in": "r²SCAN", "starting_structure": "a calculated one from the Materials Project"}, "ground_state": {"method": "r²SCAN", "program": "dft", "energy_above_hull_meV_per_atom": 8, "magnetic_order": "antiferromagnetic"}, "notes_on_the_results": {"notes": ["By Löwdin's projections, Sb's p orbital along the axis of Vzz holds 1.28 electrons, and the two across it 1.24 each on average. These counts move charge from anions to cations, so they compare only between sites with like neighbours, and to about 0.03 electron. In our tests an imbalance of under 0.2 electron followed the gradient poorly.", "At V and Si, a coarser mesh of k-points may change the gradient by up to a quarter, or by 0.04 × 10²¹ V/m² where it is small."]}, "run_times": {"this_property": ["r²SCAN single point with electric field gradients, 2 runs (14 atoms, spin-polarised): 28 s (375 k-points) and 69 s (1,029 k-points) on 16 vCPUs (AMD EPYC).", "r²SCAN single point (14 atoms, 375 k-points, spin-polarised): 47 s on 16 vCPUs (AMD EPYC).", "Together these used 38 vCPU-minutes."]}}